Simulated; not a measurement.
{"formula": "La2RhPt3Al4", "space_group": "P-4m2", "property": "optical response and colour of a metal", "method": {"name": "r²SCAN", "program": "dft", "known_error": "In our tests on 21 metals, its reflectance near 633 nm missed the measured one by 4 percentage points in the median, but by 19 to 28 in copper, TiN and AuAl₂, and in an earlier test by 38 in VN."}, "notes": ["The spectrum is that of independent particles, without local fields or spin–orbit coupling. The free electrons' damping isn't calculated, but taken as 0.1 eV. The transitions between bands are smeared by 0.1 eV, and their lifetimes, which would smooth peaks and dips, are left out.", "A reflectance is a flat surface's at normal incidence, and the colour is that of its mirror reflection in daylight. They and ε are means over polarisations. The film is free-standing and has that mean ε, and the sunlight is AM1.5G. The sphere is far smaller than the wavelength, and a value for a range is a mean over photon energy.", "r²SCAN misplaces the f levels of La, so the transitions from or to them are unreliable.", "The lowest plasmon is taken as the first energy at which ε₁ rises through zero with an ε₂ under 2, or under 5 if that zero is sharp. The strongest peak of energy loss can lie far higher. Over 8 eV ε₁ often grazes zero, so the plasmon can be many eV wide, and another zero could have counted. Its energy hasn't been tested against measurement."], "values": {"unscreened_plasma_energy_of_free_electrons_eV": 3.86, "least_unscreened_plasma_energy_over_polarisations_eV": 2.84, "polarisation_of_plasmon_and_onset": "across c", "lowest_plasmon_eV": 14.06, "interband_onset_eV": null, "reflectance_percent": {"450 nm": 49, "550 nm": 53, "633 nm": 56, "650 nm": 57}, "permittivity_at_633_nm": {"ε1": -4.7, "ε2": 14}, "interband_ε2": {"0.5 eV": 70, "0.75 eV": 56, "1 eV": 39, "1.25 eV": 29, "1.5 eV": 20, "2 eV": 13, "3 eV": 8.6, "5 eV": 7.4}, "plasmonic_quality_−ε1/ε2_at_633_nm": 0.34, "colour_CIELAB": {"L*": 77, "a*": 0, "b*": 4, "C*": 4}, "sunlight_absorbed_by_an_opaque_piece_percent": 40, "daylight_through_a_10_nm_film_percent": 31, "width_of_hyperbolic_range_eV": 0.0, "absorption_of_a_small_sphere_in_water_um2_per_um3": {"400 to 700 nm": 22, "700 to 1350 nm": 5.7}, "mean_interband_ε2_from_800_to_2500_nm": 41}, "structure": {"cell": {"a": 4.31, "c": 10.357}, "sites": [["La", "2g", 0, 0.5, 0.2482], ["Rh", "1a", 0, 0, 0], ["Pt", "1b", 0.5, 0.5, 0], ["Pt", "2g", 0, 0.5, 0.6332], ["Al", "1c", 0.5, 0.5, 0.5], ["Al", "1d", 0, 0, 0.5], ["Al", "2g", 0, 0.5, 0.8777]], "relaxed_in": "r²SCAN", "starting_structure": "a calculated one from the Alexandria database"}, "ground_state": {"method": "r²SCAN", "program": "dft", "energy_above_hull_meV_per_atom": 25, "magnetic_order": "none"}, "notes_on_the_results": {"notes": ["The free electrons' plasma energy is 3.86 eV (4.3 across c and 2.8 along c). The plasmon is given for light polarised across c, where the crystal conducts best. That polarisation's ε₁ first rises through zero at 2.07 eV, but with an ε₂ of 13 that is too damped to count as a plasmon. The lowest zero that is sharp, or has little loss, is the plasmon at 14.06 eV.", "For light polarised across c, the ε₂ of the transitions between bands is already over 1 at 0.3 eV, the lowest energy that is looked at, so no onset is given. A clear window, in which it stays under 1 just above the plasmon, is looked for only where the plasmon lies under 5 eV.", "At 633 nm, by axis, ε is −2.4 + 14i across c and −9.1 + 13i along c. Depending on the polarisation, it reflects 51% across c and 64% along c, a contrast of 13 points.", "The absorption of a small sphere of it in water has no strong, clear peak between 0.5 and 5 eV, but rises to 61 μm² per μm³ by 5 eV. The sphere's plasmon needs ε₁ near −3.5 and a small ε₂.", "From 2.53 eV to 3.61 eV, ε₁ is negative for one polarisation and positive for another, and that is the widest of several such stretches. But to count as hyperbolic it has to be larger in size than ε₂ in both, and no such range is 0.05 eV wide. Within that stretch it comes nearest at 3.01 eV, where ε is −2.0 + 8.6i across c and 2.0 + 8.8i along c."]}, "run_times": {"this_property": ["r²SCAN single point with independent-particle optics (10 atoms, 294 k-points, 147-point k-mesh for the optics, 156 bands, k·p interpolation between the k-points): 76 s on 4 vCPUs (AMD EPYC)."]}}